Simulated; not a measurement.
{"formula": "AgInSeS", "space_group": "Cc", "property": "point defect", "of": {"defect": "interstitial H"}, "method": {"name": "HSE06 supercell at one k-point, with the atoms held where r²SCAN+rVV10 left them after a search in PBEsol, and corrected for its size", "program": "VASP 6.6.1, with our DFT code for the band gap and the permittivities, and pydefect 0.10.1 for the correction", "known_error": "Hydrogen's levels were 0.09 eV from measured ones on average in eight semiconductors."}, "notes": ["Charges from +1 to −1 were calculated, in a supercell of 48 atoms whose images lie 11.1 Å apart. There, at one mean-value k-point, away from Γ, VASP relaxed twelve defect structures with PBEsol, and then, with r²SCAN+rVV10, the best at each charge that the defect held. A relaxation stops, often at its first step in the second functional, once it is predicted to gain under 4 meV more in the first or 8 meV in the second, and that gain is counted. One that runs out of steps may have up to 50 meV left. The size correction (after Kumagai and Oba) uses a static permittivity of 10.2 to 11.0 by axis.", "Only its likeliest places were calculated, so a lower one may have been missed. Only the nearest neighbours are listed, so longer bonds may be left out.", "A shallow level's depth isn't the hybrid's own, since the model takes its mass and permittivity from the study in r²SCAN.", "The remaining notes are on the crystal's structure and ground state.", "r²SCAN+rVV10 puts Cu's and Ag's filled d levels too high, so such a compound's gap is typically 0.6 to 1.1 eV too narrow, and can close."], "caution": "Some of these results are doubtful; see the notes after them.", "structure": {"cell": {"a": 8.453, "b": 8.481, "c": 7.111, "beta": 126.01}, "sites": [["Ag", "4a", 0, 0.1519, 0], ["In", "4a", 0.0113, 0.3753, 0.504], ["Se", "4a", 0.1328, 0.1187, 0.746], ["S", "4a", 0.1329, 0.3884, 0.2602]], "relaxed_in": "r²SCAN+rVV10", "starting_structure": "a calculated one from the Open Quantum Materials Database"}, "values": {"host_band_gap_eV": 1.22, "stable_charges": [1, 0], "transition_levels": [{"charges": "+1/0", "above_valence_band_eV": 1.21, "below_conduction_band_eV": 0.01, "kind": "shallow donor"}]}, "ground_state": {"method": "r²SCAN+rVV10", "program": "our DFT code", "energy_above_hull_meV_per_atom": 5, "magnetic_order": "none"}, "notes_on_the_results": {"notes": ["VASP then ran HSE06 on three of the defect's structures and on the perfect cell, with the atoms held. Those are the states that were stable in r²SCAN or might become so, and the hybrid hasn't tested any other charge. The valence-band top is the perfect cell's highest level, moved by r²SCAN's step from its k-point to the true top, and the gap of 1.2 eV is HSE06's by our DFT code.", "As the Fermi level rises through the gap, the defect's charge goes from +1 to 0. (+1/0) is shallow: no deeper state of its electron was found, and a hydrogen-like model with a calculated band mass of 0.12 free-electron masses binds it by roughly 0.015 eV. No negative state was found to be stable in the gap (though the crossing (+1/−1) lies only 0.28 eV inside the conduction band).", "Counting from the valence-band top, the study from r²SCAN+rVV10's energies, in the same gap, has (+1/0) shallow, about 0.015 eV from the conduction-band bottom by a hydrogen-like model.", "At a charge of +1, it has 1 S at 1.39 Å, and one Ag atom has moved 0.8 Å away from it.", "In HSE06 some of the charge is in a band at a charge of 0, so that state is left out.", "These further numbers aren't settled. A state at a charge of 0 isn't counted, since some of the charge is in a band. If it is counted, then by HSE06's own states, at +1, 0 and −1, (+1/0) lies 0.79 eV inside the conduction band. The energy of so spread an electron depends on the cell. At its one k-point, the perfect crystal's lowest empty level lies 1.02 eV above the conduction-band bottom, and the electron gains up to 0.11 eV by exchange with itself."]}, "run_times": {"this_property": ["Our DFT code, r²SCAN single point, 2 runs (8 atoms): 11 s (48 k-points) and 23 s (200 k-points) on 4 vCPUs (AMD EPYC).", "Our DFT code, r²SCAN single point with band energies (8 atoms, 120 k-points, bands at 172 k-points): 20 s on 16 vCPUs (AMD EPYC).", "Our DFT code, r²SCAN single point with band energies, 2 runs (8 atoms): 12 s (100 k-points, bands at 4 k-points) and 19 s (120 k-points, bands at 5 k-points) on 4 vCPUs (AMD EPYC).", "Our DFT code, HSE06 single point with band energies (8 atoms, 75 k-points, bands at 1 k-point): 78 s on 16 vCPUs (AMD EPYC).", "Our DFT code, r²SCAN DFPT Γ-point phonons, permittivity and Born charges with their ground state (8 atoms, 200 k-points, further k-points of its own for the field's response): 2.6 min on 16 vCPUs (AMD EPYC).", "pydefect, finite-size charge corrections, 15 runs: 2 to 3 s each on 4 vCPUs, summing to 37 s.", "Its runs, timed or not, include those on the perfect crystal, and the semilocal search for the defect's structures."]}}